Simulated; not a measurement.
{"formula": "AgBi2RhO6", "space_group": "R3", "property": "second-order optical susceptibility", "method": {"name": "r²SCAN perturbation theory to third order, for the electrons at low frequency with the ions held", "program": "The DFT code, with our own scripts for the figures over directions", "known_error": "The error of these figures isn't known, since our tests against measurement counted no such run."}, "notes": ["The response has local fields but no excitons, and keeps r²SCAN's own gap, which is about 0.3 eV on its k-mesh, though a mesh can miss the band edges.", "Where a cation has a lone pair, as Pb, Bi and Sn can, r²SCAN can greatly overstate the polar distortion, as it did in PbTiO₃ and Sn₂P₂S₆.", "The values leave out spin–orbit coupling.", "The remaining notes are on the crystal's structure and ground state.", "r²SCAN puts Cu's and Ag's filled d levels too high, so such a compound's gap is typically 0.8 to 1.5 eV too narrow, and can close."], "caution": "Some of these results are doubtful; see the notes after them.", "values": {"powder_d_pm_per_V": null, "largest_d_with_pump_and_harmonic_polarised_alike_pm_per_V": null}, "structure": {"cell": {"a": 5.596, "c": 15.588}, "sites": [["Ag", "3a", 0, 0, 0], ["Bi", "3a", 0, 0, 0.2132], ["Bi", "3a", 0, 0, 0.7342], ["Rh", "3a", 0, 0, 0.5323], ["O", "9b", 0.0389, 0.3452, 0.1304], ["O", "9b", 0.0615, 0.6874, 0.2769]], "relaxed_in": "r²SCAN", "starting_structure": "a calculated one from the Alexandria database"}, "ground_state": {"method": "r²SCAN", "program": "dft", "energy_above_hull_meV_per_atom": 61, "magnetic_order": "none"}, "notes_on_the_results": {"notes": ["This run failed a check, so its figures are only in these notes, as calculated, and aren't given as values. In r²SCAN the gap is only 0.29 eV, under our limit of 0.3 eV, below which a response of third order may be far off. In r²SCAN the least direct gap is only 0.29 eV, under our limit of 0.7 eV, below which a response of third order depends strongly on the gap, and may not be converged.", "d = χ⁽²⁾/2 in pm/V, with x along a and z along c: d₃₃ = +1685, d₂₂ = +1144, d₃₁ = +644, d₁₁ = +423, and symmetry gives the rest.", "Kurtz and Perry's root mean square over orientations, as for a powder, is 1375 pm/V. With the pump and its harmonic polarised alike, d reaches 1733 pm/V, at θ = 56° from z and φ = −23° from x.", "The electrons' refractive index at low frequency is 4.734 for light polarised across c and 3.628 along it. Miller's ratio, the powder's d over the cube of the mean susceptibility of 18.3, is 0.223 pm/V. The run bounds its own numerical error at 7.49 pm/V in an entry of d."]}, "run_times": {"this_property": ["r²SCAN DFPT Raman tensors and χ⁽²⁾ with their ground state (10 atoms, 4×4×4 k-mesh, 8×8×8 k-mesh for the density and further k-points of its own for the field's response): 7.5 min on 16 vCPUs (Intel Xeon)."]}}